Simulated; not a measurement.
{"formula": "Lu3TaO7", "space_group": "C222_1", "property": "infrared spectrum", "method": {"name": "r²SCAN, from the harmonic vibrations at Γ and the Born charges", "program": "dft", "known_error": "In our tests of r²SCAN on 200 measured infrared and Raman lines of 41 crystals, half of the frequencies were within 1.6% and nine in ten within 7%, soft ones worst, but no intensity was compared with a measurement."}, "notes": ["By symmetry, the optical modes are 14A, seen in Raman spectra alone; and 18B1 + 15B2 + 16B3, seen in both Raman and infrared spectra.", "Only a few kinds of bond are examined in naming a mode's motion, so it may also stretch others.", "The lines are at their harmonic, transverse frequencies. Stability away from Γ wasn't calculated. Intensities are areas, averaged over directions and for a mole of the formula as it's written. A relative one has the largest as 100, and is null where symmetry forbids the line. Brackets give the direction of the field that is absorbed. Only the main shares of the kinetic energy are given.", "The values leave out spin–orbit coupling.", "The remaining notes are on the crystal's structure and ground state.", "In a wide-gap oxide of Ti, V, Nb, Ta, Mo or W, the gap in r²SCAN is typically 0 to 15% below the measured edge of absorption, by our tests.", "With spin–orbit coupling a gap in r²SCAN is usually too narrow, so it needn't be nearer the real one than the gap without."], "caution": "Some of these results are doubtful; see the notes after them.", "values": {"infrared_active_lines": 49, "strongest_line_cm-1": 307, "its_intensity_km_per_mol": 1100, "total_intensity_km_per_mol": 11151, "highest_polar_longitudinal_frequency_cm-1": 913, "lines": [{"frequency_cm-1": 66, "symmetry": "B1 (∥ c)", "relative_intensity": 0, "raman_active": true, "kinetic_energy": "Lu 83%"}, {"frequency_cm-1": 79, "symmetry": "B2 (∥ b)", "relative_intensity": 0, "raman_active": true, "kinetic_energy": "Lu 72%, Ta 21%"}, {"frequency_cm-1": 83, "symmetry": "A", "relative_intensity": null, "raman_active": true, "kinetic_energy": "Lu 91%"}, {"frequency_cm-1": 87, "symmetry": "B3 (∥ a)", "relative_intensity": 0, "raman_active": true, "kinetic_energy": "Lu 87%"}, {"frequency_cm-1": 89, "symmetry": "B1 (∥ c)", "relative_intensity": 2, "raman_active": true, "kinetic_energy": "Ta 52%, Lu 28%, O 20%"}, {"frequency_cm-1": 94, "symmetry": "A", "relative_intensity": null, "raman_active": true, "kinetic_energy": "Lu 78%, Ta 20%"}, {"frequency_cm-1": 99, "symmetry": "B1 (∥ c)", "relative_intensity": 0, "raman_active": true, "kinetic_energy": "Lu 93%"}, {"frequency_cm-1": 114, "symmetry": "B1 (∥ c)", "relative_intensity": 2, "raman_active": true, "kinetic_energy": "Lu 80%, O 19%"}, {"frequency_cm-1": 116, "symmetry": "B3 (∥ a)", "relative_intensity": 6, "raman_active": true, "kinetic_energy": "Lu 89%"}, {"frequency_cm-1": 120, "symmetry": "B2 (∥ b)", "relative_intensity": 8, "raman_active": true, "kinetic_energy": "Lu 57%, O 39%"}, {"frequency_cm-1": 124, "symmetry": "B1 (∥ c)", "relative_intensity": 0, "raman_active": true, "kinetic_energy": "Lu 84%"}, {"frequency_cm-1": 130, "symmetry": "A", "relative_intensity": null, "raman_active": true, "kinetic_energy": "Lu 97%"}, {"frequency_cm-1": 134, "symmetry": "B1 (∥ c)", "relative_intensity": 4, "raman_active": true, "kinetic_energy": "Ta 37%, O 31%, Lu 31%"}, {"frequency_cm-1": 150, "symmetry": "A", "relative_intensity": null, "raman_active": true, "kinetic_energy": "Ta 52%, Lu 25%, O 22%"}, {"frequency_cm-1": 151, "symmetry": "B2 (∥ b)", "relative_intensity": 10, "raman_active": true, "kinetic_energy": "Lu 93%"}, {"frequency_cm-1": 152, "symmetry": "B1 (∥ c)", "relative_intensity": 0, "raman_active": true, "kinetic_energy": "Ta 49%, O 35%, Lu 16%"}, {"frequency_cm-1": 160, "symmetry": "B3 (∥ a)", "relative_intensity": 5, "raman_active": true, "kinetic_energy": "Lu 90%"}, {"frequency_cm-1": 169, "symmetry": "A", "relative_intensity": null, "raman_active": true, "kinetic_energy": "Lu 96%"}, {"frequency_cm-1": 172, "symmetry": "B2 (∥ b)", "relative_intensity": 2, "raman_active": true, "kinetic_energy": "Lu 72%, O 26%"}, {"frequency_cm-1": 172, "symmetry": "B3 (∥ a)", "relative_intensity": 34, "raman_active": true, "kinetic_energy": "Lu 45%, O 29%, Ta 26%"}, {"frequency_cm-1": 195, "symmetry": "B2 (∥ b)", "relative_intensity": 15, "raman_active": true, "kinetic_energy": "Lu 51%, Ta 28%, O 21%"}, {"frequency_cm-1": 200, "symmetry": "B2 (∥ b)", "relative_intensity": 22, "raman_active": true, "kinetic_energy": "Ta 67%, O 25%"}, {"frequency_cm-1": 217, "symmetry": "B2 (∥ b)", "relative_intensity": 5, "raman_active": true, "kinetic_energy": "Lu 65%, O 25%"}, {"frequency_cm-1": 231, "symmetry": "B1 (∥ c)", "relative_intensity": 99, "raman_active": true, "kinetic_energy": "O 87%"}, {"frequency_cm-1": 247, "symmetry": "B1 (∥ c)", "relative_intensity": 90, "raman_active": true, "kinetic_energy": "O 92%"}, {"frequency_cm-1": 251, "symmetry": "B3 (∥ a)", "relative_intensity": 10, "raman_active": true, "kinetic_energy": "O 90%"}, {"frequency_cm-1": 267, "symmetry": "A", "relative_intensity": null, "raman_active": true, "kinetic_energy": "O 86%"}, {"frequency_cm-1": 287, "symmetry": "B2 (∥ b)", "relative_intensity": 98, "raman_active": true, "kinetic_energy": "O 88%"}, {"frequency_cm-1": 287, "symmetry": "B1 (∥ c)", "relative_intensity": 16, "raman_active": true, "kinetic_energy": "O 98%"}, {"frequency_cm-1": 294, "symmetry": "B2 (∥ b)", "relative_intensity": 56, "raman_active": true, "kinetic_energy": "O 90%"}, {"frequency_cm-1": 298, "symmetry": "B3 (∥ a)", "relative_intensity": 12, "raman_active": true, "kinetic_energy": "O 89%"}, {"frequency_cm-1": 307, "symmetry": "B3 (∥ a)", "relative_intensity": 100, "raman_active": true, "kinetic_energy": "O 86%"}, {"frequency_cm-1": 309, "symmetry": "B1 (∥ c)", "relative_intensity": 3, "raman_active": true, "kinetic_energy": "O 95%"}, {"frequency_cm-1": 311, "symmetry": "A", "relative_intensity": null, "raman_active": true, "kinetic_energy": "O 87%"}, {"frequency_cm-1": 320, "symmetry": "A", "relative_intensity": null, "raman_active": true, "kinetic_energy": "O 95%"}, {"frequency_cm-1": 330, "symmetry": "A", "relative_intensity": null, "raman_active": true, "kinetic_energy": "O 97%"}, {"frequency_cm-1": 339, "symmetry": "B3 (∥ a)", "relative_intensity": 82, "raman_active": true, "kinetic_energy": "O 93%"}, {"frequency_cm-1": 358, "symmetry": "B3 (∥ a)", "relative_intensity": 8, "raman_active": true, "kinetic_energy": "O 100%"}, {"frequency_cm-1": 368, "symmetry": "B1 (∥ c)", "relative_intensity": 8, "raman_active": true, "kinetic_energy": "O 97%"}, {"frequency_cm-1": 381, "symmetry": "B2 (∥ b)", "relative_intensity": 4, "raman_active": true, "kinetic_energy": "O 95%"}, {"frequency_cm-1": 395, "symmetry": "B2 (∥ b)", "relative_intensity": 61, "raman_active": true, "kinetic_energy": "O 75%, Ta 23%"}, {"frequency_cm-1": 399, "symmetry": "B3 (∥ a)", "relative_intensity": 5, "raman_active": true, "kinetic_energy": "O 97%"}, {"frequency_cm-1": 401, "symmetry": "B1 (∥ c)", "relative_intensity": 2, "raman_active": true, "kinetic_energy": "O 99%"}, {"frequency_cm-1": 413, "symmetry": "B2 (∥ b)", "relative_intensity": 0, "raman_active": true, "kinetic_energy": "O 97%"}, {"frequency_cm-1": 435, "symmetry": "B3 (∥ a)", "relative_intensity": 10, "raman_active": true, "kinetic_energy": "O 95%"}, {"frequency_cm-1": 436, "symmetry": "A", "relative_intensity": null, "raman_active": true, "kinetic_energy": "O 99%"}, {"frequency_cm-1": 464, "symmetry": "A", "relative_intensity": null, "raman_active": true, "kinetic_energy": "O 100%"}, {"frequency_cm-1": 480, "symmetry": "B2 (∥ b)", "relative_intensity": 6, "raman_active": true, "kinetic_energy": "O 97%"}, {"frequency_cm-1": 481, "symmetry": "B1 (∥ c)", "relative_intensity": 13, "raman_active": true, "kinetic_energy": "O 99%"}, {"frequency_cm-1": 489, "symmetry": "B1 (∥ c)", "relative_intensity": 6, "raman_active": true, "kinetic_energy": "O 100%"}, {"frequency_cm-1": 493, "symmetry": "B3 (∥ a)", "relative_intensity": 24, "raman_active": true, "kinetic_energy": "O 99%"}, {"frequency_cm-1": 524, "symmetry": "B3 (∥ a)", "relative_intensity": 9, "raman_active": true, "kinetic_energy": "O 99%"}, {"frequency_cm-1": 536, "symmetry": "B1 (∥ c)", "relative_intensity": 34, "raman_active": true, "kinetic_energy": "O 97%", "motion": "stretches Ta–O"}, {"frequency_cm-1": 545, "symmetry": "A", "relative_intensity": null, "raman_active": true, "kinetic_energy": "O 100%"}, {"frequency_cm-1": 580, "symmetry": "A", "relative_intensity": null, "raman_active": true, "kinetic_energy": "O 98%", "motion": "stretches Ta–O"}, {"frequency_cm-1": 591, "symmetry": "B2 (∥ b)", "relative_intensity": 24, "raman_active": true, "kinetic_energy": "O 97%", "motion": "stretches Ta–O"}, {"frequency_cm-1": 633, "symmetry": "B3 (∥ a)", "relative_intensity": 20, "raman_active": true, "kinetic_energy": "O 99%", "motion": "stretches Ta–O"}, {"frequency_cm-1": 691, "symmetry": "B2 (∥ b)", "relative_intensity": 39, "raman_active": true, "kinetic_energy": "O 98%", "motion": "stretches Ta–O"}, {"frequency_cm-1": 697, "symmetry": "B1 (∥ c)", "relative_intensity": 44, "raman_active": true, "kinetic_energy": "O 99%", "motion": "stretches Ta–O"}, {"frequency_cm-1": 710, "symmetry": "B3 (∥ a)", "relative_intensity": 15, "raman_active": true, "kinetic_energy": "O 99%", "motion": "stretches Ta–O"}, {"frequency_cm-1": 738, "symmetry": "B1 (∥ c)", "relative_intensity": 0, "raman_active": true, "kinetic_energy": "O 99%", "motion": "stretches Ta–O"}, {"frequency_cm-1": 813, "symmetry": "A", "relative_intensity": null, "raman_active": true, "kinetic_energy": "O 100%", "motion": "stretches Ta–O"}, {"frequency_cm-1": 912, "symmetry": "B3 (∥ a)", "relative_intensity": 1, "raman_active": true, "kinetic_energy": "O 100%", "motion": "stretches Ta–O"}]}, "structure": {"cell": {"a": 7.437, "b": 10.325, "c": 7.306}, "sites": [["Lu", "4a", 0.0393, 0, 0], ["Lu", "8c", 0.2321, 0.2675, 0.7595], ["Ta", "4a", 0.5028, 0, 0], ["O", "4b", 0, 0.1291, 0.25], ["O", "4b", 0, 0.5727, 0.25], ["O", "4b", 0, 0.8596, 0.25], ["O", "8c", 0.1794, 0.3698, 0.0477], ["O", "8c", 0.2075, 0.3763, 0.475]], "relaxed_in": "r²SCAN", "starting_structure": "a calculated one from the Materials Project"}, "ground_state": {"method": "r²SCAN", "program": "dft", "energy_above_hull_meV_per_atom": 14, "magnetic_order": "none"}, "notes_on_the_results": {"notes": ["The second strongest line, at 231 cm⁻¹, is 99% as strong as the strongest, so a small error could make them change places.", "The Born charges, as means over directions and each element's atoms, are 3.85 for Lu, 6.66 for Ta and −2.60 for O. A line's dipole needn't follow from the mean Born charges, since their principal values run from −4.48 to −1.43 for O.", "The remaining notes are on the crystal's structure and ground state.", "Another structure of this formula, one built by analogy with a form of Er₃TaO₇, in space group P-1, lies 6 meV per atom below the crystal."]}, "run_times": {"this_property": ["r²SCAN DFPT Γ-point phonons, permittivity and Born charges with their ground state (22 atoms, 36 k-points, further k-points of its own for the field's response): 1.8 min on 16 vCPUs (AMD EPYC)."]}}